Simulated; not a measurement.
{"formula": "ZnRuTeO6", "space_group": "P4_2nm", "property": "orbital make-up of the electronic states", "method": {"name": "r²SCAN, with Löwdin's projections of the states", "program": "our DFT code", "known_error": "In our tests on 61 crystals, our DFT code and VASP agreed within 0.05 eV on a centre and 1 point on a share nine times in ten, but another choice of orbitals often changes a share by 10 to 60% of itself, and typically moves a centre by 0.1 eV, or by 0.3 for an early metal's d and 0.7 for a metal's p."}, "notes": ["Our DFT code projects the states on free atoms' orbitals, made orthogonal by Löwdin's method, and our own script averages over energy, so counts and shares are approximate.", "A shell's centre is the mean energy of the middle 80% of its filled states, over all its element's atoms, and its marks are the means around their 10% and 90% points. Its count includes its share of the bonds, so a formally empty shell has one too.", "What a shell has below the lowest energy that is counted, as in the 2s bands of N, O and F, is left out, so its count can be short.", "In our tests against measurement (in arXiv:1505.05245 and arXiv:2007.11150), r²SCAN put the d states of Zn and Cd 1.6 to 3.2 eV too high.", "Energies are from the valence-band top, and states are counted down to −12 eV, or −17 for Zn 3d and Te 5s. A shell may have gaps between its marks, so its centre is a mean and needn't be a level. Weight in a distant band can pull a mark far out, and the centre too.", "The shares of the highest filled and the lowest empty state are means over any states that are degenerate with them. Those within 0.3 eV can differ, since a flatter band nearby can outweigh that state.", "The rest of the states lies in shells that aren't named, such as most elements' outer s, or in no orbital, as between the atoms. Most metals' empty p shells aren't projected on, so their neighbours' counts and shares take in part of that weight.", "These states are calculated without spin–orbit coupling, which would split Te 5p.", "The remaining notes are on the crystal's structure and ground state.", "The magnetic orders were compared without spin–orbit coupling, which is strong on Ru, and can change which is lowest.", "r²SCAN can choose the wrong magnetic order, or give one to a crystal that really has none."], "caution": "The crystal's structure or ground state is in some doubt; see the notes after the results.", "structure": {"cell": {"a": 4.601, "c": 9.289}, "sites": [["Zn", "2a", 0, 0, 0], ["Ru", "2a", 0, 0, 0.3343], ["Te", "2a", 0, 0, 0.6668], ["O", "4c", 0.1886, 0.1886, 0.4999], ["O", "4c", 0.198, 0.198, 0.8246], ["O", "4c", 0.2016, 0.2016, 0.168]], "relaxed_in": "r²SCAN", "starting_structure": "a calculated one from the Alexandria database"}, "values": {"filled_shells": {"Zn 3d": {"electrons_per_atom": 9.9, "centre_eV": -4.91, "lower_mark_eV": -6.3, "upper_mark_eV": -2.6}, "Ru 4d": {"electrons_per_atom": 5.8, "centre_eV": -3.34, "lower_mark_eV": -7.2, "upper_mark_eV": -0.4}, "Te 5s": {"electrons_per_atom": 0.8, "centre_eV": -10.76, "lower_mark_eV": -11.4, "upper_mark_eV": -4.1}, "Te 5p": {"electrons_per_atom": 1.3, "centre_eV": -6.83, "lower_mark_eV": -8.1, "upper_mark_eV": -3.3}, "O 2p": {"electrons_per_atom": 5.0, "centre_eV": -4.08, "lower_mark_eV": -7.4, "upper_mark_eV": -1.5}}, "shares_within_0.3_eV_of_the_valence_band_top_percent": {"Ru 4d": 64, "O 2p": 26, "Zn 3d": 3, "Te 5s": 2, "Te 5p": 2, "the rest": 3}, "shares_within_0.3_eV_of_the_conduction_band_bottom_percent": {"Ru 4d": 66, "O 2p": 27, "Te 5p": 2, "Te 5s": 1, "Zn 3d": 1, "the rest": 3}, "shares_of_the_highest_filled_state_percent": {"Ru 4d": 63, "O 2p": 27, "Zn 3d": 3, "Te 5p": 2, "Te 5s": 2, "the rest": 3}, "shares_of_the_lowest_empty_state_percent": {"Ru 4d": 65, "O 2p": 27, "Te 5s": 2, "Te 5p": 1, "the rest": 4}}, "ground_state": {"method": "r²SCAN", "program": "our DFT code", "energy_above_hull_meV_per_atom": 0, "magnetic_order": "antiferromagnetic"}, "notes_on_the_results": {"notes": ["The remaining notes are on the crystal's structure and ground state.", "Without a U, the gap in r²SCAN of a compound with moments on an open d shell can be several times too narrow."]}, "run_times": {"this_property": ["Our DFT code, r²SCAN single point with density of states (36 atoms, 5×5×5 k-mesh, 9×9×9 k-mesh for the density of states, spin-polarised): 3.2 min on 16 vCPUs (AMD EPYC)."]}}